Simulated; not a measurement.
{"series": "Co(acac)2* (acac is acetylacetonate, C5H7O2), on the clean faces of conductors", "what_changes": "the face", "about": "These values are gathered from the members' own records, and the series may have further members that aren't given here. A pair of members is compared in the methods that have both. The methods disagree on it if two put it in opposite orders, each by more than any stated margin, and it's otherwise too close to tell if one is within that margin. Signs are counted likewise. A percentage is null where the mean size is within the margin. Agreement between methods doesn't show that they're right.", "quantities": [{"quantity": "the energy of Co(acac)2(g) → Co(acac)2*, in eV", "methods_and_checks": ["Plane-wave PAW DFT. rev-vdW-DF2 made the structures and vibrations, from starts that learned potentials proposed, and r²SCAN+rVV10, optB88-vdW and RPBE are single points on those structures. optB88-vdW is close kin to rev-vdW-DF2, so their agreement shows little, and RPBE has no dispersion, so it binds large fragments too weakly. A star marks what is adsorbed. Each fragment is alone in its cell on a clean face, where a film that grows is crowded and rough. Energies are electronic, with no zero-point energy unless they say so. Against 9 binding energies of H, O and small molecules on Ru, Rh and Ir, derived from measurements, the mean absolute error was 0.33 eV (29% of the mean size) in rev-vdW-DF2, 0.49 (43%) in r²SCAN+rVV10, 0.33 (29%) in optB88-vdW and 0.29 (25%) in RPBE. In rev-vdW-DF2, all of them were too strong. RPBE's error is mostly that of NH₃ and two alkanes, which it binds too weakly or not at all. In rev-vdW-DF2, 7 differences between them of over 0.2 eV (0.61 on average) were 25% off, and 100% had the right sign. So rev-vdW-DF2 missed our pass mark (0.2 eV and 25%, with differences under 50% off and 85% right in sign). Trends between faces are barely tested. No measured case had a halogen, a precursor or a large ligand, or was on Mo or a compound. In all 26 whole reactions that were checked against tabulated enthalpies (of metal halides, carbonyls and RuO₄), all four methods put the way from the gaseous precursor to the film too far uphill, by a mean 1.6 to 1.9 eV a molecule (47% to 57% of the mean size). Their spread doesn't show this error, and how it's shared among the steps is unknown."], "members": [{"member": "Co(0001)", "note": "It changes the cell's moment by -1.5 μB in rev-vdW-DF2, but by +0.7 in r²SCAN+rVV10, so their magnetic states may differ. Each method takes the free molecule at its own lowest spin, with 1 unpaired electron in rev-vdW-DF2, but 3 in r²SCAN+rVV10. On the surface they all began from rev-vdW-DF2's spin, so one that favours another may bind it too weakly, by up to several tenths of an eV.", "rev-vdW-DF2": -2.58, "r²SCAN+rVV10": -2.63, "optB88-vdW": -2.51, "RPBE": 1.26}, {"member": "CoAl(110)", "note": "It has a moment, but r²SCAN+rVV10 would make the whole slab a magnet. So that method ran without spin, and its energy includes rev-vdW-DF2's change with spin, of -0.01 eV. It had the program's warning on its electronic state: unconfirmed state. Each method takes the free molecule at its own lowest spin, with 1 unpaired electron in rev-vdW-DF2, but 3 in r²SCAN+rVV10. On the surface they all began from rev-vdW-DF2's spin, so one that favours another may bind it too weakly, by up to several tenths of an eV.", "rev-vdW-DF2": -3.23, "r²SCAN+rVV10": -3.38, "optB88-vdW": -3.06, "RPBE": 0.22}, {"member": "CoSi(100)", "note": "Each method takes the free molecule at its own lowest spin, with 1 unpaired electron in rev-vdW-DF2, but 3 in r²SCAN+rVV10. On the surface they all began from rev-vdW-DF2's spin, so one that favours another may bind it too weakly, by up to several tenths of an eV.", "rev-vdW-DF2": -2.9, "r²SCAN+rVV10": -2.81, "optB88-vdW": -3.03, "RPBE": -0.23}, {"member": "CoSi₂(110)", "note": "Each method takes the free molecule at its own lowest spin, with 1 unpaired electron in rev-vdW-DF2, but 3 in r²SCAN+rVV10. On the surface they all began from rev-vdW-DF2's spin, so one that favours another may bind it too weakly, by up to several tenths of an eV.", "rev-vdW-DF2": -3.08, "r²SCAN+rVV10": -3.24, "optB88-vdW": -3.13, "RPBE": -0.18}, {"member": "CoSi₂(111)", "note": "Each method takes the free molecule at its own lowest spin, with 1 unpaired electron in rev-vdW-DF2, but 3 in r²SCAN+rVV10. On the surface they all began from rev-vdW-DF2's spin, so one that favours another may bind it too weakly, by up to several tenths of an eV.", "rev-vdW-DF2": -1.98, "r²SCAN+rVV10": -2.17, "optB88-vdW": -1.99, "RPBE": 0.68}], "agreement": {"margin": 0.05, "all methods but RPBE": {"on_each_member's_sign": {"agree": 5, "disagree": 0}, "on_each_pair's_order": {"agree": 8, "disagree": 1, "too_close_to_tell": 1}}, "all methods": {"on_each_member's_sign": {"agree": 2, "disagree": 3}, "on_each_pair's_order": {"agree": 6, "disagree": 3, "too_close_to_tell": 1}}, "r²SCAN+rVV10 against rev-vdW-DF2": {"on_each_member's_sign": {"agree": 5, "disagree": 0}, "on_each_pair's_order": {"agree": 10, "disagree": 0}, "mean_difference": -0.092, "mean_absolute_difference_as_percent_of_the_mean_size": 4.6, "mean_absolute_difference_in_changes_between_members_as_percent_of_their_mean_size": 22.3}, "optB88-vdW against rev-vdW-DF2": {"on_each_member's_sign": {"agree": 5, "disagree": 0}, "on_each_pair's_order": {"agree": 8, "disagree": 1, "too_close_to_tell": 1}, "mean_difference": 0.01, "mean_absolute_difference_as_percent_of_the_mean_size": 3.1, "mean_absolute_difference_in_changes_between_members_as_percent_of_their_mean_size": 24.0}, "RPBE against rev-vdW-DF2": {"on_each_member's_sign": {"agree": 2, "disagree": 3}, "on_each_pair's_order": {"agree": 6, "disagree": 3, "too_close_to_tell": 1}, "mean_difference": 3.1, "mean_absolute_difference_as_percent_of_the_mean_size": 112.7, "mean_absolute_difference_in_changes_between_members_as_percent_of_their_mean_size": 104.7}}}]}